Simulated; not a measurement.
{"title": "H* + H* → H₂(g), at the two atoms of one dimer (Ge–H and Ge–H) on H-covered Si(001)-2×1, with its top three layers of Ge", "sort": "recombinative desorption", "process": "epitaxy on Si from the vapour, or its doping, pretreatment or contamination", "equation": "H* + H* → H₂(g)", "surface": "H-covered Si(001)-2×1, with its top three layers of Ge: rows of dimers, eight to a cell. Each dangling bond bears H. The site is the two atoms of one dimer (Ge and Ge), which each bear H. In the equation, * marks a group on the surface.", "series": [{"series": "recombinative desorption, as the top layers change (reaction: H* + H* → H₂(g); crystal: Si; face: (001)-2×1; cover of the other sites: H; site: the two atoms of one dimer)", "what_changes": "the top layers", "here": "with its top three layers of Ge, at the two atoms of one dimer (Ge–H and Ge–H)"}, {"series": "recombinative desorption, as the cover of the other sites changes (reaction: H* + H* → H₂(g); crystal: Si; face: (001)-2×1; top layers: with its top three layers of Ge; at the two atoms of one dimer (Ge–H and Ge–H))", "what_changes": "the cover of the other sites", "here": "H"}, {"series": "recombinative desorption, as the reaction changes (crystal: Si; face: (001)-2×1; cover of the other sites: H; site: the two atoms of one dimer; top layers: with its top three layers of Ge)", "what_changes": "the reaction", "here": "H* + H* → H₂(g), at the two atoms of one dimer (Ge–H and Ge–H)"}, {"series": "recombinative desorption, as the site changes (reaction: H* + H* → H₂(g); crystal: Si; face: (001)-2×1; cover of the other sites: H; top layers: with its top three layers of Ge)", "what_changes": "the site", "here": "at the two atoms of one dimer (Ge–H and Ge–H)"}], "method": {"slab": "The slab has 7 atomic layers, and was built at the bulk's r²SCAN+rVV10 lattice constants. Its lowest two layers are held, as is the underside's ending of H. The top's reconstruction and cover were chosen, and weren't tested against others. For this record DFT relaxed all but the 64 held atoms of the slab's 160 (Ge₄₈Si₆₄H₄₈), in a periodic cell of 15.37 by 15.37 Å at 90° (2.36 nm²) that is 25 Å high.", "dft": "Plane-wave PAW DFT in our DFT code, with a cutoff of 510 eV (around which the plane waves fade out), the single k-point (0.25, 0.25), Gaussian smearing of 0.02 eV and a dipole correction. Each gas is one molecule in a box, at the same cutoff. Structures were converged on r²SCAN+rVV10's own forces, to 0.03 eV/Å unless a doubt says otherwise, by our optimiser, in which a learned potential only chooses the next point. Each energy is then a single point with a search for lower electronic states, magnetic ones included. The values in HSE06-D3(BJ), rev-vdW-DF2 and RPBE are such single points on r²SCAN+rVV10's structures, and not those methods' own minima or saddles. RPBE has no dispersion term, so can put a state that dispersion binds, as it does a large adsorbed molecule, far too high.", "search": "Paths were searched with the potential PET-MAD (PET-MAD-S 1.6, learned from r²SCAN without spin), with D3(BJ) added. From 3 choices of reacting atoms it relaxed 190 poses with the bonds half made, tried to climb from 3 of them to saddles, and drove the bonds from 20 other starts, and found 23 paths, repeats included. One of the lowest paths was then tried in DFT. Each saddle has a negative curvature in DFT, and was followed down on both sides. A lower path, or another reaction altogether, may exist.", "clusters": "A value “on a cluster” is the slab's in HSE06-D3(BJ), plus the named method's less HSE06-D3(BJ)'s on H14Ge8Si, which is cut from each structure around the reacting atoms, with H on its 12 cut bonds. A gas is its own cluster. Those runs are our DFT code's, all-electron and scalar-relativistic, with the functionals in x2c-TZVPPall with added diffuse functions, and with no counterpoise correction. Whatever the cluster leaves out, such as most of a molecule's binding by dispersion, stays the hybrid's. As a test of the cut, the change from r²SCAN+rVV10 to HSE06-D3(BJ) in the barrier differs by 0.01 eV between cluster and slab, or 0% of that value.", "zero_point_terms": "They are harmonic, from the vibrations of 8 atoms at and around the reacting bonds, with all the others held. Each is for r²SCAN+rVV10's own states, and needn't suit a method whose value is between others.", "warnings": "The optimiser's points go through the program's interface for dynamics, which can warn of a trajectory's energy whenever the search jumps to an unrelated structure. A real change of electronic state at a given structure shows against its single point, and is then listed as a doubt."}, "known_errors": ["This sort of step missed our check against measurements. Against 6 measured barriers to the desorption of H₂ from Si, Ge and diamond, and of HCl and HBr from Ge, with zero-point terms added and the lowest of our mechanisms for each, r²SCAN+rVV10 was off by 0.33 eV on average (15% of their mean size), and too high in 4. On the same structures the error was 0.34 eV (15%) in HSE06-D3(BJ), 0.43 eV (19%) in rev-vdW-DF2, 0.49 eV (21%) in RPBE. Of 8 differences over 0.3 eV between those cases, r²SCAN+rVV10 had the right sign in 8, and was off by 0.63 eV (39%) on average. Most of the references rest on desorption peaks with an assumed prefactor, and are uncertain by about 15%. The largest misses, on diamond, are each for one mechanism. ", "In 94 random steps of this kind, a second search with two to four times the tries found a path more than 0.1 eV lower, or one with no barrier, in 6, where barriers averaged 1.0 eV. Six slower ones hadn't ended, and neither search can find a mechanism that wasn't among its routes.", "On our structures, mostly of non-metals, VASP's single points repeated 133 of r²SCAN+rVV10's barriers to 0.008 eV on average (1% of their mean size), and 159 reaction energies to 0.012 eV (1%). A finer k-mesh moved such values by under 0.01 eV on average (under 1%), and by 0.17 eV at most.", "Energies are electronic ones, extrapolated to no smearing, with no zero-point, thermal or entropy terms and no spin–orbit coupling. They hold for this slab and coverage, and the slab's size wasn't varied for this case."], "doubts": ["Some of these results are doubtful; see the notes after them."], "reacting_bonds": {"site_and_mechanism": "the two groups join and leave", "bonds_to_form": ["H159–H160"], "bonds_to_break": ["Ge11–H159", "Ge12–H160"], "pairs_that_the_search_drew_together": ["Ge11–H160"]}, "outcome": "One saddle was found on the path.", "values": [{"quantity": "barrier", "definition": "The energy of the saddle less that of the surface before the step. The path itself starts 0.91 eV above the latter, and no barrier between those two was calculated.", "eV": {"r²SCAN+rVV10": 2.24, "HSE06-D3(BJ)": 2.27, "rev-vdW-DF2": 1.97, "RPBE": 2.01, "ωB97M-V on a cluster": 2.52}, "agreement": "The slab's 3 methods with dispersion span 0.30 eV, or 13% of r²SCAN+rVV10's value.", "zero_point_term_to_add_eV": {"r²SCAN+rVV10": -0.12}}, {"quantity": "reverse barrier", "definition": "The energy of the saddle less that of the path's end.", "eV": {"r²SCAN+rVV10": 0.9, "HSE06-D3(BJ)": 0.96, "rev-vdW-DF2": 1.07, "RPBE": 1.17, "ωB97M-V on a cluster": 1.13}, "agreement": "The slab's 3 methods with dispersion span 0.17 eV, or 19% of r²SCAN+rVV10's value.", "zero_point_term_to_add_eV": {"r²SCAN+rVV10": -0.03}}, {"quantity": "reaction energy", "definition": "The energy of the products apart less that of the surface before the step. It's negative where the step releases energy. The surface after is the lowest of 3 relaxed forms.", "eV": {"r²SCAN+rVV10": 1.4, "HSE06-D3(BJ)": 1.41, "rev-vdW-DF2": 0.96, "RPBE": 0.82, "ωB97M-V on a cluster": 1.49}, "agreement": "The slab's 3 methods with dispersion agree on the sign, and span 0.45 eV, or 32% of r²SCAN+rVV10's value. RPBE, without dispersion, has the same sign as r²SCAN+rVV10.", "zero_point_term_to_add_eV": {"r²SCAN+rVV10": -0.14}}, {"quantity": "reaction energy before anything leaves", "definition": "The energy of the path's end less that of the surface before the step.", "eV": {"r²SCAN+rVV10": 1.34, "HSE06-D3(BJ)": 1.31, "rev-vdW-DF2": 0.9, "RPBE": 0.85, "ωB97M-V on a cluster": 1.39}, "agreement": "The slab's 3 methods with dispersion agree on the sign, and span 0.44 eV, or 33% of r²SCAN+rVV10's value. RPBE, without dispersion, has the same sign as r²SCAN+rVV10.", "zero_point_term_to_add_eV": {"r²SCAN+rVV10": -0.08}}, {"quantity": "desorption energy of what leaves", "definition": "The energy of the products apart less that of the path's end. It includes the surface's relaxation afterwards, and no barrier to it was searched for.", "eV": {"r²SCAN+rVV10": 0.06, "HSE06-D3(BJ)": 0.1, "rev-vdW-DF2": 0.06, "RPBE": -0.02, "ωB97M-V on a cluster": 0.1}, "agreement": "The slab's 3 methods with dispersion agree on the sign, and span 0.04 eV.", "zero_point_term_to_add_eV": {"r²SCAN+rVV10": -0.05}}], "rate_constants": {"about": "log₁₀ of rates in s⁻¹ over one saddle at one site, by harmonic transition-state theory. Each takes its method's energies, and r²SCAN+rVV10's quantum vibrations of the atoms that the zero-point terms cover, with those under 50 cm⁻¹ raised to that. The spread is that of the methods with dispersion. It isn't the whole error, since tunnelling, other paths, anharmonic motion and the other atoms' entropy are left out. None is given where a barrier is too low for the theory, or from a molecule that the method binds by under 3kT. They haven't been checked against measurements, and aren't rates of growth or etching.", "tables": [{"of": "From the surface before the step over the saddle.", "rates": [{"celsius": 400, "log10_per_second": {"r²SCAN+rVV10": -2.5, "HSE06-D3(BJ)": -2.7, "rev-vdW-DF2": -0.4, "RPBE": -0.8, "ωB97M-V on a cluster": -4.6}, "spread_in_decades": 4.2}, {"celsius": 600, "log10_per_second": {"r²SCAN+rVV10": 1.2, "HSE06-D3(BJ)": 1.1, "rev-vdW-DF2": 2.8, "RPBE": 2.6, "ωB97M-V on a cluster": -0.4}, "spread_in_decades": 3.2}, {"celsius": 800, "log10_per_second": {"r²SCAN+rVV10": 3.6, "HSE06-D3(BJ)": 3.5, "rev-vdW-DF2": 4.9, "RPBE": 4.7, "ωB97M-V on a cluster": 2.3}, "spread_in_decades": 2.6}, {"celsius": 1000, "log10_per_second": {"r²SCAN+rVV10": 5.2, "HSE06-D3(BJ)": 5.1, "rev-vdW-DF2": 6.3, "RPBE": 6.1, "ωB97M-V on a cluster": 4.1}, "spread_in_decades": 2.2}]}]}, "states": {"about": "All of these are r²SCAN+rVV10's, unless a key names another method. An atom's number is its place in the cell, and a bonded neighbour is any atom within about 1.3 times the sum of the covalent radii, which at a saddle can be a mere contact. Energies count from the surface before the step, with any arriving gas far away. An imaginary wavenumber is from DFT's curvature along a direction that the optimiser's model gave, so its size is a lower limit. Stiff vibrations are the harmonic ones above 1300 cm⁻¹, of the atoms around the reacting bonds alone. Bader's charges are left out where their basins were doubtful, and on a slab with covalent bonds between like atoms, where their signs can mislead. Löwdin's are on another scale, and are too positive by the electrons that their orbitals miss, as their mean shows. A slab's gap and edges are those of the whole thin slab at its k-points, surface states and underside included, so they aren't the material's own. Those points omit Γ, so they can overstate even the slab's gap, and serve only to compare states. Where a molecule has no bound empty level, its LUMO is a state of its box. The dipole is the whole cell's, and is positive where its positive end is on top.", "in_order": [{"state": "the surface before the step", "is": "a minimum", "energy_eV": 0.0, "lengths_Å": {"H159–H160": 3.66, "Ge11–H159": 1.54, "Ge12–H160": 1.54, "Ge11–H160": 3.38}, "stiff_vibrations_per_cm": [2060, 2065], "bonded_neighbours_Å": {"Ge11": "H159 1.54, Ge23 2.40, Ge27 2.41, Ge12 2.48", "Ge12": "H160 1.54, Ge28 2.40, Ge24 2.41, Ge11 2.48", "H159": "Ge11 1.54", "H160": "Ge12 1.54"}, "loewdin_charges_e": {"Ge11": 0.1, "Ge12": 0.1, "H159": -0.02, "H160": -0.02, "mean of all atoms": 0.03}, "gap_eV": {"r²SCAN+rVV10": 1.77, "HSE06-D3(BJ)": 2.2}, "band_edges_from_the_vacuum_eV": {"r²SCAN+rVV10": {"highest_filled": -5.0, "lowest_empty": -3.24}, "HSE06-D3(BJ)": {"highest_filled": -5.2, "lowest_empty": -3.01}}, "dipole_e_Å": 0.25}, {"state": "the path's start", "is": "a minimum", "energy_eV": 0.91, "lengths_Å": {"H159–H160": 2.42, "Ge11–H159": 1.54, "Ge12–H160": 1.82, "Ge11–H160": 1.66}, "other_bonds_since_the_reactants": "Ge11–Ge12 parted"}, {"state": "the saddle", "is": "a saddle", "energy_eV": 2.24, "lengths_Å": {"H159–H160": 1.07, "Ge11–H159": 1.72, "Ge12–H160": 2.0, "Ge11–H160": 1.81}, "angles_deg": {"Ge11–H159–H160": 77, "Ge12–H160–H159": 154}, "imaginary_wavenumber_per_cm": 1219, "stiff_vibrations_per_cm": [1605], "bonded_neighbours_Å": {"Ge11": "H159 1.72, H160 1.81, Ge27 2.40, Ge23 2.40, Ge12 2.61", "Ge12": "Ge24 2.46, Ge28 2.46, Ge11 2.61", "H159": "Ge11 1.72", "H160": "Ge11 1.81"}, "loewdin_charges_e": {"Ge11": 0.16, "Ge12": -0.15, "H159": 0.02, "H160": 0.14, "mean of all atoms": 0.03}, "gap_eV": {"r²SCAN+rVV10": 1.73, "HSE06-D3(BJ)": 2.15}, "dipole_e_Å": 0.24}, {"state": "the path's end", "is": "a minimum", "energy_eV": 1.34, "lengths_Å": {"H159–H160": 0.75, "Ge11–H159": 3.01, "Ge12–H160": 4.05, "Ge11–H160": 2.96}, "stiff_vibrations_per_cm": [4363], "bonded_neighbours_Å": {"Ge11": "Ge23 2.40, Ge27 2.40, Ge12 2.50", "Ge12": "Ge24 2.49, Ge28 2.49, Ge11 2.50", "H159": "H160 0.75", "H160": "H159 0.75"}, "loewdin_charges_e": {"Ge11": 0.23, "Ge12": -0.1, "H159": 0.04, "H160": 0.05, "mean of all atoms": 0.03}, "gap_eV": {"r²SCAN+rVV10": 1.2, "HSE06-D3(BJ)": 1.62}, "dipole_e_Å": 0.23}, {"state": "the surface after the step", "is": "a minimum", "bonded_neighbours_Å": {"Ge11": "Ge23 2.40, Ge27 2.40, Ge12 2.50", "Ge12": "Ge24 2.49, Ge28 2.49, Ge11 2.50"}, "loewdin_charges_e": {"Ge11": 0.23, "Ge12": -0.1, "mean of all atoms": 0.03}, "gap_eV": {"r²SCAN+rVV10": 1.1, "HSE06-D3(BJ)": 1.52}, "band_edges_from_the_vacuum_eV": {"r²SCAN+rVV10": {"highest_filled": -4.99, "lowest_empty": -3.89}, "HSE06-D3(BJ)": {"highest_filled": -5.17, "lowest_empty": -3.65}}, "dipole_e_Å": 0.2}, {"state": "the leaving gas", "is": "a molecule of H₂", "lengths_Å": {"H159–H160": 0.74}, "stiff_vibrations_per_cm": [4432], "bonded_neighbours_Å": {"H159": "H160 0.74", "H160": "H159 0.74"}, "loewdin_charges_e": {"H159": 0.04, "H160": 0.04, "mean of all atoms": 0.04}, "homo_lumo_gap_eV": {"r²SCAN+rVV10": 10.91, "HSE06-D3(BJ)": 11.49}}]}, "structures": {"about": "Positions in Å of the reacting groups and the atoms that hold them, with the vacuum along +z. The slab is periodic in its plane, so two bonded atoms may be printed a cell apart. The minima and saddles are r²SCAN+rVV10's.", "the path's start": "Ge11 8.00 7.69 15.20; Ge12 11.40 7.69 15.62; Ge23 7.76 5.71 13.87; Ge24 11.45 5.88 13.95; Ge27 7.76 9.66 13.87; Ge28 11.45 9.50 13.95; H159 7.33 7.69 16.58; H160 9.58 7.69 15.70", "the saddle": "Ge11 8.53 7.69 14.91; Ge12 11.07 7.69 15.53; Ge23 7.77 5.67 13.87; Ge24 11.43 5.85 13.94; Ge27 7.77 9.71 13.87; Ge28 11.43 9.53 13.94; H159 8.27 7.69 16.61; H160 9.34 7.69 16.53", "the path's end": "Ge11 8.77 7.69 14.86; Ge12 11.15 7.69 15.64; Ge23 7.76 5.73 13.90; Ge24 11.44 5.88 13.96; Ge27 7.76 9.64 13.90; Ge28 11.44 9.50 13.96; H159 6.91 7.68 17.23; H160 7.57 7.68 17.56"}, "notes_on_the_results": {"doubts": ["As relaxed, the path's start differs from the surface as it was built and described: it has gained 1 Ge–H bond and has lost 1 Ge–Ge bond.", "The path's start lies 0.91 eV above the surface before the step. No path up to it was converged, so a higher saddle may lie there.", "By the path's start, Ge11–Ge12 parted too. The equation doesn't show that, and the energies include it."]}, "run_times": ["relaxations with the learned potential PET-MAD and D3(BJ) (160 atoms): 27 s on 8 vCPUs (Intel Xeon).", "search for the step's paths with the learned potential PET-MAD and D3(BJ) (160 atoms): 1,301 s on 16 vCPUs (AMD EPYC).", "r²SCAN+rVV10 relaxation in our DFT code, with the learned potential PET-MAD choosing the steps, 4 runs (158 to 160 atoms): 77 to 241 s each on 16 vCPUs (AMD EPYC, Intel Xeon, Intel Xeon Platinum 8488C).", "r²SCAN+rVV10 single point in our DFT code, with a search for lower electronic states, 8 runs (158 to 160 atoms): 135 to 502 s each on 16 vCPUs (AMD EPYC, AMD EPYC 9755, Intel Xeon).", "r²SCAN+rVV10 search for saddles and their ends in our DFT code, with the learned potential PET-MAD choosing the steps (160 atoms): 7,998 s on 16 vCPUs (Intel Xeon).", "r²SCAN+rVV10 relaxation of a molecule in our DFT code, with the learned potential PET-MAD choosing the steps (2 atoms): 85 s on 8 vCPUs (Intel Xeon).", "r²SCAN+rVV10 single point of a molecule in our DFT code, with a search for lower electronic states (2 atoms): 40 s on 8 vCPUs (Intel Xeon).", "rev-vdW-DF2 single point of a molecule in our DFT code, with a search for lower electronic states (2 atoms): 21 s on 8 vCPUs (AMD EPYC).", "RPBE single point of a molecule in our DFT code, with a search for lower electronic states (2 atoms): 14 s on 8 vCPUs (AMD EPYC).", "HSE06-D3(BJ) single point of a molecule in our DFT code, with a search for lower electronic states (2 atoms): 21 s on 8 vCPUs (AMD EPYC).", "rev-vdW-DF2 single point in our DFT code, with a search for lower electronic states (160 atoms): 135 s on 16 vCPUs (Intel Xeon).", "RPBE single point in our DFT code, with a search for lower electronic states (160 atoms): 223 s on 16 vCPUs (Intel Xeon 6975P-C).", "HSE06-D3(BJ) single point in our DFT code, with a search for lower electronic states (160 atoms): 2,147 s on 16 vCPUs (Intel Xeon).", "rev-vdW-DF2 single points on 3 structures in our DFT code, with a search for lower electronic states (160 atoms): 296 s on 16 vCPUs (AMD EPYC).", "RPBE single points on 3 structures in our DFT code, with a search for lower electronic states (160 atoms): 351 s on 16 vCPUs (AMD EPYC).", "HSE06-D3(BJ) single points on 3 structures in our DFT code, with a search for lower electronic states (160 atoms): 3,826 s on 16 vCPUs (Intel Xeon).", "r²SCAN+rVV10 force constants by finite differences in our DFT code, 4 runs (158 to 160 atoms): 795 to 2,447 s each on 16 vCPUs (AMD EPYC, Intel Xeon).", "r²SCAN+rVV10 force constants by finite differences in our DFT code (2 atoms): 36 s on 8 vCPUs (AMD EPYC).", "single points of a molecule or a capped cluster in HSE06-D3(BJ), ωB97M-V, r²SCAN+rVV10, in a triple-zeta basis, in our DFT code, 5 runs (2 to 23 atoms): 3 to 90 s each on 8 vCPUs (AMD EPYC 9755)."]}